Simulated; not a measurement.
{"formula": "CsAuNpTe3", "space_group": "Cmcm", "property": "orbital make-up of the electronic states", "method": {"name": "r²SCAN+rVV10, with Löwdin's projections of the states", "program": "our DFT code", "known_error": "In our tests on 61 crystals, our DFT code and VASP agreed within 0.05 eV on a centre and 1 point on a share nine times in ten, but another choice of orbitals often changes a share by 10 to 60% of itself, and typically moves a centre by 0.1 eV, or by 0.3 for an early metal's d and 0.7 for a metal's p."}, "notes": ["Our DFT code projects the states on free atoms' orbitals, made orthogonal by Löwdin's method, and our own script averages over energy, so counts and shares are approximate.", "A shell's centre is the mean energy of the middle 80% of its filled states, over all its element's atoms, and its marks are the means around their 10% and 90% points. Its count includes its share of the bonds, so a formally empty shell has one too.", "Energies are from the valence-band top, and states are counted down to −12 eV, or −17 for Cs 5p, Np 6d, Te 5s and Te 5p. A shell may have gaps between its marks, so its centre is a mean and needn't be a level. Weight in a distant band can pull a mark far out, and the centre too.", "In reality the 5f states of Np are much changed by spin–orbit coupling and by correlation, which are left out, so their figures are only a rough guide.", "The shares of the highest filled and the lowest empty state are means over any states that are degenerate with them. Those within 0.3 eV can differ, since a flatter band nearby can outweigh that state.", "The rest of the states lies in shells that aren't named, such as most elements' outer s, or in no orbital, as between the atoms. Most metals' empty p shells aren't projected on, so their neighbours' counts and shares take in part of that weight.", "The empty d shell of Cs isn't projected on, so the other atoms' shares take in part of that weight.", "The d shell of Np is wide enough to take in part of the neighbours' states, so its weight in the filled states can be too high.", "These states are calculated without spin–orbit coupling, which would split Au 5d, Cs 5p and Te 5p.", "The remaining notes are on the crystal's structure and ground state.", "A partly filled 5f shell has several states in r²SCAN, and a calculation can end in one that is up to 0.1 eV per atom above the lowest, with another gap and another ranking of the magnetic orders.", "The ground state's moments on neptunium are the spins alone, without the orbital moments that spin–orbit coupling brings. The real moments on neptunium, and their order, may be quite different, or they may vanish.", "With moments on an open 5f shell, the gap in r²SCAN+rVV10 was typically one to two thirds of HSE06's in our tests, both without spin–orbit coupling, which may narrow them.", "r²SCAN+rVV10 can choose the wrong magnetic order, or give one to a crystal that really has none."], "caution": "The crystal's structure or ground state is in some doubt; see the notes after the results.", "values": {"filled_shells": {"Cs 5p": {"electrons_per_atom": 6.0, "centre_eV": -8.51, "lower_mark_eV": -8.7, "upper_mark_eV": -8.4}, "Au 5d": {"electrons_per_atom": 9.7, "centre_eV": -3.88, "lower_mark_eV": -4.6, "upper_mark_eV": -1.6}, "Np 6d": {"electrons_per_atom": 2.4, "centre_eV": null, "lower_mark_eV": null, "upper_mark_eV": -1.0}, "Np 5f": {"electrons_per_atom": 4.1, "centre_eV": -0.97, "lower_mark_eV": -1.6, "upper_mark_eV": -0.4}, "Te 5s": {"electrons_per_atom": 1.7, "centre_eV": -10.68, "lower_mark_eV": -11.2, "upper_mark_eV": -7.9}, "Te 5p": {"electrons_per_atom": 4.5, "centre_eV": -2.04, "lower_mark_eV": -4.4, "upper_mark_eV": -0.5}}, "shares_within_0.3_eV_of_the_valence_band_top_percent": {"Te 5p": 57, "Np 5f": 23, "Au 5d": 13, "Np 6d": 3, "the rest": 3}, "shares_within_0.3_eV_of_the_conduction_band_bottom_percent": {"Np 5f": 74, "Te 5p": 17, "Np 6d": 3, "Au 5d": 2, "Te 5s": 1, "the rest": 2}, "shares_of_the_highest_filled_state_percent": {"Te 5p": 45, "Np 5f": 41, "Au 5d": 12, "the rest": 2}, "shares_of_the_lowest_empty_state_percent": {"Np 5f": 84, "Te 5p": 10, "Np 6d": 1, "Au 5d": 1, "Te 5s": 1, "the rest": 4}}, "structure": {"cell": {"a": 4.411, "b": 16.692, "c": 11.406}, "sites": [["Cs", "4c", 0, 0.2502, 0.25], ["Au", "4c", 0, 0.5385, 0.25], ["Np", "4a", 0, 0, 0], ["Te", "4c", 0, 0.9362, 0.25], ["Te", "8f", 0, 0.3747, 0.5464]], "relaxed_in": "r²SCAN+rVV10", "starting_structure": "a calculated one from the Open Quantum Materials Database"}, "ground_state": {"method": "r²SCAN+rVV10", "program": "our DFT code", "energy_above_hull_meV_per_atom": 0, "magnetic_order": "antiferromagnetic", "kind_of_order_is_decided_in_this_method": false}, "notes_on_the_results": {"notes": ["Part of Np 6d lies far down, among the s bands, which pull its lower mark down to −10.3 eV, and can pull its centre too, which comes out at −3.18 eV, so neither is given as a value.", "The highest energy at which Cs 5p holds most of the states is −8.31 eV, and the next band begins 3.10 eV above that.", "The remaining notes are on the crystal's structure and ground state.", "The magnetic order is undecided, since the states that were compared may fill their orbitals differently.", "In rougher runs, whose k-points may differ, another magnetic order lies only 1.3 meV per Np above the one that is given, and has a gap in r²SCAN+rVV10 that is about 0.3 eV narrower.", "An earlier run with moments ended about 21 meV per atom below the ground state that is given, in a state of the electrons that the final runs didn't find again. So the crystal's energy is probably too high by about that, and the differences between its magnetic orders are in doubt.", "The ground state's band edges weren't searched for again with spin–orbit coupling, so its gap with that may be too wide."]}, "run_times": {"this_property": ["Our DFT code, r²SCAN+rVV10 single point with density of states (24 atoms, 48 k-points, 245-point k-mesh for the density of states, spin-polarised): 31 min on 16 vCPUs (AMD EPYC).", "Our DFT code, r²SCAN+rVV10 single point with density of states (24 atoms, 48 k-points, 245-point k-mesh for the density of states, spin-polarised): 13 min on 32 vCPUs (Intel Xeon).", "Together these used 15 vCPU-hours."]}}